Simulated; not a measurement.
{"formula": "MnTiO3", "space_group": "Pnma", "property": "band gap and magnetic moments under pressure", "method": {"name": "r²SCAN+U (U = 1.7 eV on Mn and 1.4 eV on Ti), from cells of slightly less and more volume with the shape and atoms relaxed, at 0 K", "program": "dft", "known_error": "In our tests of r²SCAN on nine mostly stiff crystals without moments, the gap's dE/d ln V was on average 1.0 eV from the measured one and its dE/dP 7 meV per GPa, though a soft crystal's error per GPa can be many times that, and those tests say nothing of a magnet's slopes."}, "notes": ["The remaining notes are on the crystal's structure and ground state.", "A real form can lie above another if it is made at high pressure or temperature. DFT can also misrank two forms, as r²SCAN puts rutile above anatase, and hcp Co above bcc.", "In our tests on oxides of divalent Mn or Ni, the gap in r²SCAN with a U was mostly too narrow, by up to 1.8 eV.", "r²SCAN+U can choose the wrong magnetic order, or give one to a crystal that really has none."], "caution": "The crystal's structure or ground state is in some doubt; see the notes after the results.", "values": {"gap_slope_with_pressure_meV_per_GPa": -11.5, "gap_slope_with_log_volume_eV": 2.35, "least_direct_gap_slope_with_log_volume_eV": 1.97, "log_moment_slope_with_log_volume": 0.11, "hydrostatic_bulk_modulus_GPa": 205}, "measured": ["Measured: bulk modulus 227 GPa (perovskite (MnTiO3-III), single crystal, high-pressure phase, extrapolated to zero pressure, diamond-anvil single-crystal XRD).", "Measured: bulk modulus 227 GPa (perovskite (GdFeO3 type), MnTiO3 III, 298 K, compressibility)."], "structure": {"cell": {"a": 5.35, "b": 7.494, "c": 5.158}, "sites": [["Mn", "4c", 0.0527, 0.25, 0.4874], ["Ti", "4a", 0, 0, 0], ["O", "4c", 0.4545, 0.25, 0.6146], ["O", "8d", 0.1946, 0.5602, 0.6904]], "relaxed_in": "r²SCAN+U (U = 1.7 eV on Mn and 1.4 eV on Ti)", "starting_structure": "a calculated one from the Materials Project"}, "ground_state": {"method": "r²SCAN+U", "program": "dft", "energy_above_hull_meV_per_atom": 51, "band_gap_eV": 2.02, "magnetic_order": "antiferromagnetic"}, "notes_on_the_results": {"notes": ["With 2% less and more volume (steps of 0.02 in ln V), and the shape and atoms relaxed, in the same magnetic order, the pressure changes by +4.27 and −3.93 GPa, which is a bulk modulus of 205 GPa. Each 1% of volume changes a by 0.28%, b by 0.36% and c by 0.36%.", "The r²SCAN+U gap changes by −49 meV when squeezed and by +45 meV when stretched, so dE/d ln V is 2.35 eV and dE/dP is −11.5 meV per GPa.", "The least direct gap changes by −41 meV when squeezed and by +38 meV when stretched, so its dE/d ln V is 1.97 eV and its dE/dP is −9.6 meV per GPa.", "The integral of the spin density's size, which is 0.97 μB per atom, changes by −0.23% when squeezed and by +0.22% when stretched, so d ln m/d ln V is 0.11.", "The remaining notes are on the crystal's structure and ground state.", "The crystal lies 51 meV per atom above another structure of this formula, a measured one (COD 9007384) in space group R-3."]}, "run_times": {"this_property": ["r²SCAN+U relaxation in a fixed cell, 6 runs (20 atoms, 200 k-points, spin-polarised): from 29 s (1 step) to 58 s (4 steps) on 16 vCPUs (AMD EPYC), summing to 4.4 min.", "r²SCAN+U single point with band energies, 3 runs (20 atoms, 200 k-points, bands at 58 k-points, spin-polarised): 21 to 26 s each on 16 vCPUs (AMD EPYC), summing to 73 s.", "Together these used 90 vCPU-minutes."]}}